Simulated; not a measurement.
{"formula": "La2CrAl3", "space_group": "R-3m", "property": "plasma frequency and Fermi velocity", "method": {"name": "r²SCAN", "program": "The DFT code and BoltzTraP2 26.3.1", "known_error": "In our tests on 28 metals, its plasma frequencies missed the measured ones by 13% in the median and were mostly too high, most of all in the magnets Fe and FeSn, at 1.7 and 2.6 times the measured."}, "notes": ["BoltzTraP2 interpolated the bands from 663 irreducible k-points. The sums over the Fermi surface are at 300 K, without spin–orbit coupling. The plasma frequency is Drude's, unscreened. All electrons are taken to have one mean free path λ, which isn't calculated. Correlations that make electrons heavier are left out.", "These are the figures of the magnetic order that is given, and can change much with that order.", "The remaining notes are on the crystal's structure and ground state.", "r²SCAN puts the magnetic metals Cr, Fe and Co too low in energy beside many of their compounds, so one that has been made can seem unstable, most of all where that element is among its competing phases.", "r²SCAN can give a metal moments that are too large, or that the real one lacks, and can choose the wrong order."], "structure": {"cell": {"a": 5.842, "c": 13.706}, "sites": [["La", "6c", 0, 0, 0.3793], ["Cr", "3a", 0, 0, 0], ["Al", "9d", 0.5, 0, 0.5]], "relaxed_in": "r²SCAN", "starting_structure": "a guess, made by putting other elements into a structure that a learned potential had relaxed, and scaling its cell"}, "values": {"plasma_frequency_eV": 2.42, "rms_fermi_velocity_1e5_m_per_s": 3.05, "resistivity_times_mean_free_path_1e-16_ohm_m2": 29.4, "lowest_plasma_frequency_eV": 1.97, "highest_plasma_frequency_eV": 2.62, "resistivity_times_mean_free_path_along_best_axis_1e-16_ohm_m2": 26.6, "resistivity_times_mean_free_path_along_worst_axis_1e-16_ohm_m2": 37.3}, "ground_state": {"method": "r²SCAN", "program": "dft", "energy_above_hull_meV_per_atom": 29, "magnetic_order": "antiferromagnetic"}, "notes_on_the_results": {"notes": ["The plasma frequency is 2.62 eV in the ab plane and 1.97 along c, with a root mean square of 2.42. On their own k-mesh, these sums have 0.54 states per eV and atom at the Fermi level.", "The resistivity times λ is 26.6 × 10⁻¹⁶ Ω m² in the ab plane and 37.3 along c, with a harmonic mean of 29.4."]}, "run_times": {"this_property": ["r²SCAN single point with band energies, 7 runs (12 atoms, 392 k-points, spin-polarised): from 14 s (bands at 35 k-points) to 73 s (bands at 98 k-points) on 16 vCPUs, summing to 4.4 min.", "BoltzTraP2, band interpolation and Boltzmann transport, 4 runs (12 atoms, 14 bands): from 6 s (35 irreducible k-points) to 7 s (663 irreducible k-points) on 4 vCPUs (AMD EPYC), summing to 26 s.", "Together these used 72 vCPU-minutes."]}}